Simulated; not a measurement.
{"formula": "YPd12Sn3", "space_group": "P4/mmm", "property": "plasma frequency and Fermi velocity", "method": {"name": "r²SCAN", "program": "The DFT code and BoltzTraP2 26.3.1", "known_error": "In our tests on 28 metals, its plasma frequencies missed the measured ones by 13% in the median and were mostly too high, most of all in the magnets Fe and FeSn, at 1.7 and 2.6 times the measured."}, "notes": ["BoltzTraP2 interpolated the bands from 207 irreducible k-points. The sums over the Fermi surface are at 300 K, without spin–orbit coupling. The plasma frequency is Drude's, unscreened. All electrons are taken to have one mean free path λ, which isn't calculated. Correlations that make electrons heavier are left out."], "values": {"plasma_frequency_eV": 2.36, "rms_fermi_velocity_1e5_m_per_s": 5.17, "resistivity_times_mean_free_path_1e-16_ohm_m2": 47.9, "lowest_plasma_frequency_eV": 1.8, "highest_plasma_frequency_eV": 2.59, "resistivity_times_mean_free_path_along_best_axis_1e-16_ohm_m2": 40.0, "resistivity_times_mean_free_path_along_worst_axis_1e-16_ohm_m2": 78.9}, "structure": {"cell": {"a": 4.036, "c": 16.019}, "sites": [["Y", "1a", 0, 0, 0], ["Pd", "1c", 0.5, 0.5, 0], ["Pd", "1d", 0.5, 0.5, 0.5], ["Pd", "2h", 0.5, 0.5, 0.2537], ["Pd", "4i", 0, 0.5, 0.131], ["Pd", "4i", 0, 0.5, 0.3764], ["Sn", "1b", 0, 0, 0.5], ["Sn", "2g", 0, 0, 0.2531]], "relaxed_in": "r²SCAN", "starting_structure": "a calculated one from the Alexandria database"}, "ground_state": {"method": "r²SCAN", "program": "dft", "energy_above_hull_meV_per_atom": 2, "magnetic_order": "none"}, "notes_on_the_results": {"notes": ["The plasma frequency is 2.59 eV in the ab plane and 1.80 along c, with a root mean square of 2.36. On their own k-mesh, these sums have 0.13 states per eV and atom at the Fermi level.", "The resistivity times λ is 40.0 × 10⁻¹⁶ Ω m² in the ab plane and 78.9 along c, with a harmonic mean of 47.9."]}, "run_times": {"this_property": ["r²SCAN single point with band energies, 5 runs (16 atoms, 196 k-points): from 9 s (bands at 40 k-points) to 40 s (bands at 320 k-points) on 16 vCPUs, summing to 2.0 min.", "BoltzTraP2, band interpolation and Boltzmann transport, 3 runs (16 atoms, 11 bands): from 3 s (40 irreducible k-points) to 4 s (207 irreducible k-points) on 4 vCPUs (Intel Xeon), summing to 11 s.", "Together these used 33 vCPU-minutes."]}}